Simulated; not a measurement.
{"formula": "Sr3Ir4In4", "space_group": "I-43m", "property": "surface energy and work function", "of": {"face": "(2 1 1)", "terminations": ["Sr (out of SrIrIn), with In at 0.67 Å beneath it as cut", "IrIn (out of SrIrIn), with 2 Ir at 0.78 Å beneath it as cut"]}, "method": {"name": "r²SCAN on a slab", "program": "dft", "known_error": "In our r²SCAN tests, work functions were 0.2 eV too low on average and up to 0.7 (37 faces of 16 crystals), and five elements' mean surface energies within 21% of measurement; compounds' are untested."}, "notes": ["The surface stress is rough: in our test on one face of a metal, it went from 0.8 to 1.9 N/m with the mesh and the thickness.", "The cut shares one plane's atoms unevenly between the two sides, and a face that ends in a whole plane can have very different values.", "The cut breaks 14.7 Sr–In (3.36 to 3.83 Å), 7.4 Ir–In (2.59 to 2.75 Å), 6.1 Sr–Ir (3.40 Å), 4.9 Sr–Sr (4.08 Å) and 3.7 Ir–Ir (2.70 Å) bonds per nm², for the two new faces together.", "The slab's two sides differ, so its energy and stress are their means, and any pair of numbers is in the order of the terminations.", "The slab is bare and stoichiometric. A learned potential (PET-OMat) chose its cut and starting positions, from which r²SCAN relaxed it, with its middle held. A reconstruction may have been missed, and no other thickness was tried.", "The values leave out spin–orbit coupling."], "values": {"mean_surface_energy_J_per_m2": 1.06, "work_function_eV": [2.88, 3.96], "mean_tensile_surface_stress_averaged_over_directions_N_per_m": 1.2, "outer_atoms_move_out_from_slab_middle_A": [{"Sr": -0.14}, {"Ir": -0.3, "In": 0.01}]}, "structure": {"cell": {"a": 8.155}, "sites": [["Sr", "6b", 0, 0.5, 0.5], ["Ir", "8c", 0.1173, 0.1173, 0.1173], ["In", "8c", 0.3003, 0.3003, 0.3003]], "relaxed_in": "r²SCAN", "starting_structure": "a calculated one from the Alexandria database", "slab": {"atoms": 44, "thickness_A": 13.3, "surface_cell": {"a": 7.06, "b": 11.53, "gamma": 90.0}}}, "ground_state": {"method": "r²SCAN", "program": "dft", "energy_above_hull_meV_per_atom": 38, "magnetic_order": "none"}, "notes_on_the_results": {"notes": ["Another cut of this face gives 1.09 J/m², as the mean of its two sides."]}, "run_times": {"this_property": ["The learned potential PET-OMat, first guess at the structure, which DFT may not use (11 atoms): 12 s on 4 vCPUs (AMD EPYC).", "The learned potential PET-OMat, screening and relaxations of candidate slabs, 3 runs (at most 112 atoms): from 57 s (1 face) to 4.8 min (8 faces) on 16 vCPUs, summing to 6.7 min.", "r²SCAN relaxation in a fixed cell, 7 runs (cell with vacuum): from 62 s (22 atoms, 36 k-points, 5 steps) to 12 min (66 atoms, 15 k-points, 7 steps) on 16 vCPUs (Intel Xeon), summing to 25 min.", "r²SCAN single point, 8 runs: from 52 s (33 atoms, 49 k-points, cell with vacuum) to 3.0 min (22 atoms, 448 k-points) on 16 vCPUs, summing to 15 min.", "r²SCAN single point, 3 runs (11 atoms): from 5.0 min (768 k-points) to 5.6 min (800 k-points) on 4 vCPUs (Intel Xeon), summing to 16 min.", "Together these used 14 vCPU-hours.", "These runs were for 7 cuts of its faces together."]}}